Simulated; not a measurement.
{"reaction": "Lu(OEt)3 → Lu(OEt)2 + OEt", "what": "Loss of OEt from triethoxolutetium as a radical, in the gas", "ligands": {"OEt": "ethoxo"}, "about": "Each species is calculated as one uncharged molecule in vacuum, in its lowest form found, whatever its form in a real solid, liquid or vapour. Molecules are chosen to fill series, and some have never been made.", "series": ["Loss of OEt from M(OEt)3 as a radical, in the gas", "Loss of X from LuX3 as a radical, in the gas"], "method": {"program": "The DFT code, in Gaussian basis sets, with all electrons and scalar relativity (X2C).", "structures": "Shapes, conformers and spins were searched with the learned potential OrbMol-v2. The lowest few of each spin were then relaxed in PBE0-D3(BJ), which also gave the harmonic vibrations. That used x2c-TZVPPall on C and H, and the energies' basis on other atoms.", "energies": "Single points on those structures, each with a search for lower electronic states, in x2c-TZVPPall (quadruple zeta from K on) with added diffuse functions, and with no counterpoise correction. Open shells are unrestricted, and so is a singlet where that lowers it. Each species has the spin that is lowest in ωB97M-V, which is the main method. ωB97M(2) is a double hybrid. Its second-order term can fail badly for a partly filled d shell, above all in the first row.", "CCSD(T)": "On restricted Hartree–Fock orbitals, in x2c-TZVPPall, plus MP2's change on going to x2c-QZVPPall with added diffuse functions. Hf to Hg instead have cc-pwCVTZ-PP and cc-pwCVQZ-PP, with core potentials. The valence is correlated, with any shells just under it, and the rest is frozen. It isn't extrapolated to a complete basis.", "thermal_terms": "An ideal gas at 1 bar, of rigid rotors with PBE0-D3(BJ)'s unscaled harmonic vibrations. The entropy of modes under about 100 cm⁻¹ is damped by Grimme's formula. Only one conformer counts, so entropies and free energies of floppy molecules are rough. All the methods share these terms, and the spin–orbit shift.", "charges_and_bond_orders": "Intrinsic charges and spin populations come from the DFT code's own form of intrinsic atomic orbitals, and bond orders are Wiberg–Mayer indices in similar orbitals.", "spin_orbit_coupling": "Its shift is that of self-consistent two-component PBE0, in a triple-zeta basis with spin–orbit core potentials on heavy atoms. A light degenerate radical has its first-order lowering instead, and a free F, Cl or Br atom has its hydride's shift plus that lowering (an atom's from the DFT code's built-in PBE atom)."}, "check_against_measurements": "This reaction counts as unchecked, as the check had too few cases like it. On 30 measured transition metals' bond enthalpies (nearly all to F, Cl or methyl, and none of them to Zr or Hf), ωB97M-V is off by a mean of 18 kJ/mol (4.8%), and passes the marks that were set beforehand.", "check_of_the_search": "Of 139 random reactions that were searched again, with 2.5 times the effort and other random starts, 0 of 263 species and 2 of 32 saddles came out over 4 kJ/mol lower. The largest fall in a barrier was 41 kJ/mol (13%). The reaction enthalpies moved by a mean of 0.1 kJ/mol (0.04%). That leaves out 1 whose repeat hadn't ended.", "products_less_reactants": {"enthalpy_at_298_K_kJ_per_mol": {"ωB97M-V": 443.3, "PBE0-D3(BJ)": 417.0, "r²SCAN-D4": 419.5, "ωB97M(2)": 432.6, "CCSD(T)": 447.8}, "agreement": "The 5 values agree on its sign. They span 31 kJ/mol, or 7% of ωB97M-V's.", "its_parts_kJ_per_mol": {"ωB97M-V electronic energy": 456.3, "spin–orbit shift": -0.5, "PBE0-D3(BJ) zero-point energy": -12.3, "heating to 298 K": -0.2}, "PBE0-D3(BJ)_entropy_at_298_K_J_per_mol_K": 153, "ωB97M-V_Gibbs_energy_at_1_bar_kJ_per_mol": {"298 K": 398, "500 K": 364, "700 K": 330}, "D3(BJ)_dispersion's_part_of_PBE0's_value_kJ_per_mol": 4.6}, "the_broken_bond_in_PBE0-D3(BJ)": {"ligand": "OEt", "distances_Å": {"Lu–O": 1.991}, "bond_order": 0.91, "relaxed_force_constant_N_per_m": 319, "ligand's_intrinsic_charge_e": -0.45, "ligand's_Bader_charge_e": -0.74, "electronic_energy_to_part_the_unrelaxed_fragments_kJ_per_mol": 439, "their_relaxation_afterwards_kJ_per_mol": {"the rest": -5, "the ligand": -5}}, "ceilings_on_the_rate": {"method": "A rough ceiling, as no path was searched: the equilibrium constant, times the rate at which the two products would rejoin if every collision of hard spheres 5 Å across did so, and at most kT/h. A barrier to rejoining, a change of spin or the need to line up makes the real rate lower, perhaps by powers of ten. It's the forward rate alone, in the high-pressure limit, so a small molecule at a reactor's pressure can be far slower, and a surface far faster. The rates aren't checked against measurements, and an error of 10 kJ/mol changes one 8-fold at 300 °C. The methods share their entropies, whose error can be tenfold too, and isn't in the spread.", "200 °C": {"log10_of_the_rate_per_s": {"ωB97M-V": -30.9, "PBE0-D3(BJ)": -28.0, "r²SCAN-D4": -28.2, "ωB97M(2)": -29.7, "CCSD(T)": -31.4}, "spread_across_methods_in_powers_of_ten": 3.4, "in_ωB97M-V": {"set_by": "the products' parting", "ΔH_kJ_per_mol": 442, "log10_of_the_prefactor_of_exp(−ΔH/RT)_per_s": 17.9}}, "300 °C": {"log10_of_the_rate_per_s": {"ωB97M-V": -22.3, "PBE0-D3(BJ)": -19.9, "r²SCAN-D4": -20.1, "ωB97M(2)": -21.3, "CCSD(T)": -22.7}, "spread_across_methods_in_powers_of_ten": 2.8, "in_ωB97M-V": {"set_by": "the products' parting", "ΔH_kJ_per_mol": 441, "log10_of_the_prefactor_of_exp(−ΔH/RT)_per_s": 17.9}}, "400 °C": {"log10_of_the_rate_per_s": {"ωB97M-V": -16.2, "PBE0-D3(BJ)": -14.2, "r²SCAN-D4": -14.4, "ωB97M(2)": -15.4, "CCSD(T)": -16.6}, "spread_across_methods_in_powers_of_ten": 2.4, "in_ωB97M-V": {"set_by": "the products' parting", "ΔH_kJ_per_mol": 440, "log10_of_the_prefactor_of_exp(−ΔH/RT)_per_s": 17.9}}}, "species": [{"species": "Lu(OEt)3", "name": "triethoxolutetium", "formula": "C6H15LuO3", "spin": "singlet", "starts_relaxed": {"by the learned potential": 48, "by DFT, until clearly higher": 3}, "in_PBE0-D3(BJ)": {"bonds_to_the_centre": [{"ligand": "OEt", "count": 3, "distances_Å": {"Lu–O": 1.991}, "bond_order": 0.91, "relaxed_force_constant_N_per_m": 319, "ligand's_intrinsic_charge_e": -0.45}], "angles_degrees": {"O–Lu–O": [120]}, "centre's_charge_e": {"intrinsic": 1.37, "Bader": 2.22}, "dipole_moment_D": 0.19, "highest_filled_level_eV": -7.04, "orbital_gap_eV": 5.52, "zero_point_energy_kJ_per_mol": 547.0, "entropy_at_298_K_J_per_mol_K": 565, "strongest_harmonic_infrared_bands_[cm⁻¹,km/mol]": [[501, 155], [1206, 1346], [2981, 340], [3005, 124], [3119, 234]], "atoms_Å": "Lu 0.000 0.000 0.000; C -0.936 2.825 2.882; C -1.711 2.395 1.653; O -1.047 1.404 0.947; H -1.468 3.611 3.424; H 0.047 3.207 2.600; H -0.793 1.981 3.560; H -2.706 2.039 1.955; H -1.875 3.267 1.005; C -0.311 -3.787 -1.606; C -1.331 -2.989 -0.818; O -0.848 -1.741 -0.456; H 0.597 -3.936 -1.016; H -0.708 -4.767 -1.880; H -0.036 -3.259 -2.522; H -1.619 -3.552 0.080; H -2.246 -2.875 -1.417; C 3.801 -0.863 -1.363; C 3.263 0.412 -0.746; O 1.919 0.306 -0.422; H 4.860 -0.759 -1.614; H 3.255 -1.108 -2.276; H 3.693 -1.700 -0.669; H 3.411 1.246 -1.446; H 3.845 0.657 0.153"}}, {"species": "Lu(OEt)2", "name": "diethoxolutetium", "formula": "C4H10LuO2", "spin": "doublet", "⟨S²⟩_in_ωB97M-V": 0.75, "starts_relaxed": {"by the learned potential": 36, "by DFT, until clearly higher": 3}, "in_PBE0-D3(BJ)": {"bonds_to_the_centre": [{"ligand": "OEt", "count": 2, "distances_Å": {"Lu–O": 1.958}, "bond_order": 1.03, "relaxed_force_constant_N_per_m": 338, "ligand's_intrinsic_charge_e": -0.41}], "angles_degrees": {"O–Lu–O": [119]}, "centre's_charge_e": {"intrinsic": 0.82, "Bader": 1.45}, "centre's_intrinsic_spin_population": 0.98, "dipole_moment_D": 0.17, "highest_filled_level_eV": -4.34, "orbital_gap_eV": 2.48, "zero_point_energy_kJ_per_mol": 365.5, "entropy_at_298_K_J_per_mol_K": 438, "strongest_harmonic_infrared_bands_[cm⁻¹,km/mol]": [[1194, 416], [1227, 302], [1408, 68], [2998, 196], [3122, 140]], "atoms_Å": "Lu 0.000 0.000 0.000; C 3.585 0.470 1.646; C 3.137 -0.724 0.828; O 1.816 -0.605 0.410; H 3.503 1.388 1.061; H 2.963 0.578 2.537; H 4.623 0.355 1.963; H 3.250 -1.641 1.421; H 3.789 -0.835 -0.049; C 0.827 3.622 1.370; C -0.542 3.141 0.935; O -0.514 1.828 0.479; H 1.533 3.575 0.537; H 0.781 4.655 1.723; H 1.215 3.000 2.179; H -0.927 3.794 0.141; H -1.244 3.221 1.774"}}, {"species": "OEt", "name": "ethoxyl radical", "formula": "C2H5O", "smiles": "CC[O]", "spin": "doublet", "⟨S²⟩_in_ωB97M-V": 0.754}], "run_times": ["search over shapes, conformers and spins, with the learned potential OrbMol-v2, 3 runs (8 to 25 atoms): 22 to 173 s each on 4 vCPUs (AMD EPYC).", "PBE0-D3(BJ) relaxations and vibrations, in the DFT code (25 atoms): 401 s on 16 vCPUs (AMD EPYC).", "single points in four functionals, with PBE0's charges and bond orders, in the DFT code (25 atoms): 151 s on 16 vCPUs (AMD EPYC).", "PBE0-D3(BJ) relaxations and vibrations, in the DFT code (17 atoms): 881 s on 8 vCPUs (AMD EPYC).", "single points in four functionals, with PBE0's charges and bond orders, in the DFT code (17 atoms): 320 s on 8 vCPUs (AMD EPYC).", "PBE0-D3(BJ) relaxations and vibrations, in the DFT code (8 atoms): 45 s on 4 vCPUs (AMD EPYC).", "single points in four functionals, with PBE0's charges and bond orders, in the DFT code (8 atoms): 31 s on 4 vCPUs (AMD EPYC).", "PBE0 single points without and with spin–orbit coupling, in the DFT code, 2 runs (17 to 25 atoms): 45 to 179 s each on 8 vCPUs (AMD EPYC).", "CCSD(T) in a triple-zeta basis, and MP2 in a quadruple-zeta one, in the DFT code, 2 runs (17 to 25 atoms): 41 to 60 s each on one H200.", "PBE0 single points without and with spin–orbit coupling, in the DFT code (8 atoms): 19 s on 4 vCPUs (AMD EPYC).", "CCSD(T) in a triple-zeta basis, and MP2 in a quadruple-zeta one, in the DFT code (8 atoms): 27 s on 8 vCPUs (AMD EPYC).", "PBE0-D3(BJ) single points of the two unrelaxed fragments, in the DFT code (17 atoms): 13 s on 8 vCPUs (AMD EPYC)."]}